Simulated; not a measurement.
{"formula": "WCo2Ni", "space_group": "I4/mmm", "property": "plasma frequency and Fermi velocity", "method": {"name": "r²SCAN", "program": "The DFT code and BoltzTraP2 26.3.1", "known_error": "In our tests on 28 metals, its plasma frequencies missed the measured ones by 13% in the median and were mostly too high, most of all in the magnets Fe and FeSn, at 1.7 and 2.6 times the measured."}, "notes": ["BoltzTraP2 interpolated the bands from 380 irreducible k-points. The sums over the Fermi surface are at 300 K, without spin–orbit coupling. The plasma frequency is Drude's, unscreened. All electrons are taken to have one mean free path λ, which isn't calculated. Correlations that make electrons heavier are left out.", "These are the figures of the magnetic order that is given, and can change much with that order.", "The remaining notes are on the crystal's structure and ground state.", "r²SCAN puts the magnetic metals Cr, Fe and Co too low in energy beside many of their compounds, so one that has been made can seem unstable, most of all where that element is among its competing phases.", "r²SCAN can give a metal moments that are too large, or that the real one lacks, and can choose the wrong order."], "structure": {"cell": {"a": 3.66, "c": 6.975}, "sites": [["W", "2a", 0, 0, 0], ["Co", "4d", 0, 0.5, 0.25], ["Ni", "2b", 0, 0, 0.5]], "relaxed_in": "r²SCAN", "starting_structure": "a calculated one from the Alexandria database"}, "values": {"plasma_frequency_eV": 3.87, "rms_fermi_velocity_1e5_m_per_s": 3.22, "resistivity_times_mean_free_path_1e-16_ohm_m2": 11.9, "lowest_plasma_frequency_eV": 3.6, "highest_plasma_frequency_eV": 4.35, "resistivity_times_mean_free_path_along_best_axis_1e-16_ohm_m2": 8.43, "resistivity_times_mean_free_path_along_worst_axis_1e-16_ohm_m2": 15.0}, "ground_state": {"method": "r²SCAN", "program": "dft", "energy_above_hull_meV_per_atom": 126, "magnetic_order": "antiferromagnetic"}, "notes_on_the_results": {"notes": ["The plasma frequency is 3.60 eV in the ab plane and 4.35 along c, with a root mean square of 3.87. On their own k-mesh, these sums have 0.65 states per eV and atom at the Fermi level.", "The resistivity times λ is 15.0 × 10⁻¹⁶ Ω m² in the ab plane and 8.43 along c, with a harmonic mean of 11.9."]}, "run_times": {"this_property": ["r²SCAN single point with band energies (4 atoms, 4,500 k-points, bands at 153 k-points, spin-polarised): 66 s on 4 vCPUs (AMD EPYC).", "r²SCAN single point with band energies, 2 runs (4 atoms, 4,500 k-points, spin-polarised): 22 s (bands at 320 k-points) and 24 s (bands at 380 k-points) on 16 vCPUs (AMD EPYC).", "BoltzTraP2, band interpolation and Boltzmann transport, 2 runs (4 atoms, 10 bands): 10 s (153 irreducible k-points) and 10 s (380 irreducible k-points) on 4 vCPUs (AMD EPYC).", "Together these used 18 vCPU-minutes."]}}